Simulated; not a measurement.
{"formula": "Ni4RhCu4", "space_group": "I4/mmm", "property": "electric field gradients and quadrupole couplings", "method": {"name": "r²SCAN", "program": "our DFT code", "known_error": "In our tests on 74 crystals, none a known magnet or with a U, 83 quadrupole couplings lay typically 10% from the measured ones, but small ones can be far off, and in four salts with nearly degenerate d orbitals Fe's Mössbauer splittings were mostly 1.6 to 3 times too large."}, "notes": ["The gradients are for atoms at rest. Vzz is the tensor's principal value of largest size. A coupling is the size of eQVzz/h, for the isotope's tabulated quadrupole moment Q (Stone, IAEA, INDC(NDS)-0833, 2021).", "The gradient at Ni is less sure than the known error says. In our repeats of gradients over 0.3 × 10²¹ V/m² that passed our other checks, our DFT code's and VASP's sizes differed by over a quarter at 17 of 48 sites of Ni and 12 of 44 of Ir, against 4% of all others.", "The gradients are those of the magnetic state, whose order, uneven filling of the orbitals or slight distortion can give a site a gradient or an asymmetry that the structure's symmetry forbids. Where it makes a site's atoms differ, the largest is given. An NQR line leaves out the hyperfine field of that order, which would split it.", "The remaining notes are on the crystal's structure and ground state.", "r²SCAN can give a metal moments that are too large, or that the real one lacks, and can choose the wrong order."], "caution": "Some of these results are doubtful; see the notes after them.", "values": {"sites": {"Ni": {"Vzz_1e21_V_per_m2": -0.97, "asymmetry": 0.23, "isotope": "61Ni", "quadrupole_coupling_size_MHz": 3.81, "highest_NQR_line_MHz": 1.92}, "Rh": {"Vzz_1e21_V_per_m2": 1.11, "asymmetry": 0.0}, "Cu": {"Vzz_1e21_V_per_m2": -0.49, "asymmetry": 0.28, "Vzz_axis": "at right angles to c (along its bonds to Cu and Rh)", "isotope": "63Cu", "quadrupole_coupling_size_MHz": 2.61, "highest_NQR_line_MHz": 1.32}}}, "structure": {"cell": {"a": 7.549, "c": 3.581}, "sites": [["Ni", "8h", 0.3333, 0.3333, 0], ["Rh", "2a", 0, 0, 0], ["Cu", "8i", 0.3353, 0, 0]], "relaxed_in": "r²SCAN", "starting_structure": "a calculated one from the Alexandria database"}, "ground_state": {"method": "r²SCAN", "program": "our DFT code", "energy_above_hull_meV_per_atom": 73, "magnetic_order": "ferromagnetic", "kind_of_order_is_decided_in_this_method": false}, "notes_on_the_results": {"notes": ["By Löwdin's projections, Cu's d orbitals hold 9.75 electrons, and dxy + dx²−y² − (dxz + dyz)/2 − dz² is +0.01, with z along the axis of Vzz. These counts move charge from anions to cations, so they compare only between sites with like neighbours, and to about 0.03 electron. A positive imbalance makes Vzz more positive, but uneven p orbitals, which aren't counted, often outweigh it.", "At Ni and Rh, a coarser mesh of k-points may change the gradient by up to a quarter, or by 0.04 × 10²¹ V/m² where it is small.", "The remaining notes are on the crystal's structure and ground state.", "The magnetic order is undecided, since the lowest states are too close to rank with confidence.", "The ground state leaves out spin–orbit coupling, which is strong on Rh, and can change or remove the moments, and with them the order and any gap."]}, "run_times": {"this_property": ["Our DFT code, r²SCAN single point with electric field gradients, 2 runs (9 atoms, spin-polarised): 1.8 min (3,993 k-points) and 2.0 min (2,187 k-points) on 16 vCPUs (Intel Xeon).", "Our DFT code, r²SCAN single point (9 atoms, 1,280 k-points, spin-polarised): 67 s on 16 vCPUs (Intel Xeon).", "Together these used 79 vCPU-minutes."]}}